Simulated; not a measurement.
{"formula": "NaTlTiF6", "space_group": "P312", "property": "band gap", "method": {"name": "HSE06, without phonons or spin–orbit coupling, but for the values that name the coupling", "program": "dft", "known_error": "We have no test on such crystals, and in our tests on other compounds of early transition metals HSE06 was usually wider than the measured gap, mostly an edge of absorption, by 0.4 to 1.0 eV."}, "notes": ["The change that spin–orbit coupling makes to the gap is from HSE06 made self-consistent with it.", "In our tests on five halides of Tl or Pb, HSE06's gap with the coupling was 0.4 to 1.0 eV narrower than the measured one."], "structure": {"cell": {"a": 5.678, "c": 5.662}, "sites": [["Na", "1a", 0, 0, 0], ["Tl", "1d", "1/3", "2/3", 0.5], ["Ti", "1e", "2/3", "1/3", 0], ["F", "6l", 0.3855, 0.0726, 0.811]], "relaxed_in": "r²SCAN", "starting_structure": "a calculated one from the Alexandria database"}, "values": {"band_gap_eV": 4.98, "gap_type": "indirect", "valence_top_at": "A", "conduction_bottom_at": "L", "least_direct_gap_eV": 5.06, "least_direct_gap_at": "A", "band_gap_with_spin_orbit_eV": 4.96, "least_direct_gap_with_spin_orbit_eV": 5.04}, "ground_state": {"method": "r²SCAN", "program": "dft", "energy_above_hull_meV_per_atom": 22, "band_gap_eV": 3.93, "band_gap_with_spin_orbit_eV": 3.91, "magnetic_order": "none"}, "run_times": {"this_property": ["HSE06 single point with band energies, 2 runs (9 atoms, bands at 2 k-points): 8 s (3×3×3 k-mesh) and 34 s (4×4×4 k-mesh) on 16 vCPUs.", "HSE06+SOC single point with band energies (9 atoms, 3×3×3 k-mesh, bands at 2 k-points): 83 s on 16 vCPUs (Intel Xeon).", "Together these used 33 vCPU-minutes."]}}